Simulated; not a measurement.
{"title": "Cr dissolved in NiSi₂", "series": ["Cr in silicides, between the sites", "Cr in silicides, on a metal's site", "Cr in silicides, on a non-metal's site", "Guests in NiSi₂, between the sites", "Guests in NiSi₂, on the Ni site", "Guests in NiSi₂, on the Si site"], "method": "Plane-wave PAW DFT in our DFT code, in a neutral periodic cell of the ideal crystal, of fixed size, at 0 K, with no zero-point energy or spin–orbit coupling. The learned potentials PET-MAD-S 1.6 and PET-OMat-S 1.0 proposed starting structures, and give none of the values. r²SCAN relaxed them with quicker settings: a 2×2×2 k-mesh, a smearing of 0.2 eV, coarser grids, larger cores for a host's late metals, and plane waves that fade out around 390 eV. r²SCAN's energies are single points at those structures, on a 5×5×5 mesh (interpolated from a coarser one) with that cutoff at 510 eV and a search for lower electronic and magnetic states, and are extrapolated from a smearing of 0.1 eV to none. PBEsol, RPBE and optB86b-vdW gave single points on the coarse mesh, with spin only where r²SCAN has moments and with those structures stretched to each one's own lattice, and take r²SCAN's correction for the mesh.", "definitions": "A solution energy is that of putting one guest atom in the crystal, and is positive where that costs energy. The guest comes from body-centred cubic Cr, begun antiferromagnetic, whose atoms' moments, in μB, are 2.5 in r²SCAN, 0.0 in PBEsol, 1.4 in RPBE and 0.8 in optB86b-vdW. A removed host atom goes to a reservoir at either of two limits. Each is where the host meets that pure element (face-centred cubic Ni; diamond-cubic Si) or, if that comes first, where the other element's vacancies cost nothing. Each method has its own limits, which are named as in r²SCAN. These are outer bounds, which ignore antisites, the host's other compounds and any that the guest would form. A relaxation volume is by how much the defect would swell a free crystal, from the cell's pressure. The strain energy is roughly what that swelling would take off the solution energy, and hasn't been taken off. A route's highest saddle includes the making of any vacancy, and so is its activation energy in equilibrium, along its easiest direction. Routes and sites that aren't listed aren't compared, and may be lower.", "known_errors": "These solution energies haven't been checked against measurements. Interstitials' barriers in compounds haven't been checked against measurements. In compounds, activation energies were on average 51% off the measured ones, and 9 of 10 were too high. That misses our mark for the values. In tests, a final mesh 1.6 times as dense moved 9 solution energies by 0.03 eV on average (0.9% of their size, and 0.06 eV at most). Cells of twice the size moved 15 solution energies by 0.05 eV on average (1.4% of their size, and 0.19 eV at most). VASP in our DFT code's place moved 9 solution energies by 0.01 eV on average (0.3% of their size, and 0.03 eV at most).", "doubts": ["Some of these results are doubtful; see the notes after them."], "host": {"name": "NiSi₂", "structure": "fluorite", "space_group": "Fm-3m (225)", "r²SCAN lattice constants, Å": [5.386, 5.386, 5.386], "r²SCAN bulk modulus, GPa": 161, "supercell": "192 sites, at least 15.23 Å from their images", "formation energy, eV per atom": {"r²SCAN": -0.35, "PBEsol": -0.45, "RPBE": -0.31, "optB86b-vdW": -0.33}, "r²SCAN mean Bader charges, e": {"Ni": -0.97, "Si": 0.49}, "r²SCAN chemical potentials, in eV from the pure elements'": {"Ni-rich (where Si vacancies cost nothing)": {"Ni": -0.71, "Si": -0.17}, "Si-rich": {"Ni": -1.05, "Si": 0.0}}}, "sites": {"on the Ni site": {"solution energy, eV": {"against pure Ni": {"r²SCAN": 0.69, "PBEsol": 0.6, "RPBE": 0.78, "optB86b-vdW": 0.69}, "Ni-rich (where Si vacancies cost nothing)": {"r²SCAN": -0.02, "PBEsol": 0.6, "RPBE": 0.78, "optB86b-vdW": 0.69}, "Si-rich": {"r²SCAN": -0.36, "PBEsol": -0.75, "RPBE": -0.16, "optB86b-vdW": -0.3}}, "agreement": "r²SCAN, PBEsol, RPBE and optB86b-vdW put its value against pure Ni from 0.60 to 0.78 eV, a spread of 26% of r²SCAN's value.", "in r²SCAN": {"guest's nearest atoms' distances, Å": {"Si": [2.32, 2.32, 2.32, 2.32, 2.32, 2.32, 2.32, 2.32]}, "guest's Bader charge, e": 0.03, "guest's Bader volume, Å³": 10.8, "guest's moment, μB": 0.0, "relaxation volume, Å³": -2.8, "those distances in the perfect crystal, Å": {"Si": [2.33, 2.33, 2.33, 2.33, 2.33, 2.33, 2.33, 2.33]}, "guest's distance from the site, Å": 0.0, "largest move of a host atom, Å": 0.05, "strain energy of the fixed cell, eV": 0.0, "atoms around the guest (x y z from it, Å)": "Si -1.34 -1.34 -1.34; Si 1.34 1.34 1.34; Si 1.34 1.34 -1.34; Si 1.34 -1.34 -1.34; Si -1.34 1.34 -1.34; Si -1.34 1.34 1.34; Si 1.34 -1.34 1.34; Si -1.34 -1.34 1.34"}}, "on the Si site": {"solution energy, eV": {"against pure Si": {"r²SCAN": -0.14, "PBEsol": 0.68, "RPBE": 0.36, "optB86b-vdW": 0.49}, "Ni-rich (where Si vacancies cost nothing)": {"r²SCAN": -0.31, "PBEsol": 0.0, "RPBE": -0.11, "optB86b-vdW": 0.0}, "Si-rich": {"r²SCAN": -0.14, "PBEsol": 0.68, "RPBE": 0.36, "optB86b-vdW": 0.49}}, "agreement": "r²SCAN, PBEsol, RPBE and optB86b-vdW put its value against pure Si from -0.14 to 0.68 eV, a spread of 586% of r²SCAN's value, and differ on its sign.", "in r²SCAN": {"guest's nearest atoms' distances, Å": {"Ni": [2.48, 2.48, 2.48, 2.48], "Si": [2.63, 2.63, 2.63, 2.63, 2.63, 2.63]}, "guest's Bader charge, e": 0.8, "guest's Bader volume, Å³": 11.1, "guest's moment, μB": 3.28, "relaxation volume, Å³": -0.7, "those distances in the perfect crystal, Å": {"Ni": [2.33, 2.33, 2.33, 2.33], "Si": [2.69, 2.69, 2.69, 2.69, 2.69, 2.69]}, "guest's distance from the site, Å": 0.0, "largest move of a host atom, Å": 0.15, "strain energy of the fixed cell, eV": 0.0, "atoms around the guest (x y z from it, Å)": "Ni -1.43 -1.43 -1.43; Ni 1.43 1.43 -1.43; Ni 1.43 -1.43 1.43; Ni -1.43 1.43 1.43; Si 0.00 -2.63 0.00; Si 0.00 0.00 -2.63; Si -2.63 0.00 0.00; Si 2.63 0.00 0.00; Si 0.00 0.00 2.63; Si 0.00 2.63 0.00"}}, "added, as an interstitial": {"solution energy, eV": {"r²SCAN": 0.3, "PBEsol": -0.21, "RPBE": -0.01, "optB86b-vdW": -0.03}, "agreement": "r²SCAN, PBEsol, RPBE and optB86b-vdW put it from -0.21 to 0.30 eV, a spread of 170% of r²SCAN's value, and differ on its sign.", "in r²SCAN": {"form": "The guest lies off the sites, 2.33 Å from the nearest.", "guest's nearest atoms' distances, Å": {"Si": [2.42, 2.42, 2.42, 2.42, 2.42, 2.42, 2.42, 2.42], "Ni": [2.72, 2.72, 2.72, 2.72, 2.72, 2.72]}, "guest's Bader charge, e": 0.42, "guest's Bader volume, Å³": 9.4, "guest's moment, μB": 0.0, "relaxation volume, Å³": 5.4, "atoms around the guest (x y z from it, Å)": "Si -1.40 -1.40 -1.40; Si 1.40 -1.40 -1.40; Si -1.40 -1.40 1.40; Si 1.40 -1.40 1.40; Si -1.40 1.40 -1.40; Si 1.40 1.40 -1.40; Si -1.40 1.40 1.40; Si 1.40 1.40 1.40; Ni 2.72 0.00 0.00; Ni -2.72 0.00 0.00; Ni 0.00 0.00 -2.72; Ni 0.00 0.00 2.72; Ni 0.00 2.72 0.00; Ni 0.00 -2.72 0.00", "strain energy of the fixed cell, eV": 0.01}}}, "compared": {"Ni-rich (where Si vacancies cost nothing)": {"lowest of these sites": {"r²SCAN": "Si site", "PBEsol": "interstitial", "RPBE": "Si site", "optB86b-vdW": "interstitial"}, "each route's highest saddle over the guest on its lowest site, eV": {"as an interstitial": {"r²SCAN": 5.11, "PBEsol": 4.84, "RPBE": 4.31, "optB86b-vdW": 4.55}, "by Ni vacancies": {"PBEsol": 5.89, "RPBE": 5.47, "optB86b-vdW": 5.32}}, "lowest of these routes": {"r²SCAN": "by Ni vacancies", "PBEsol": "as an interstitial", "RPBE": "as an interstitial", "optB86b-vdW": "as an interstitial"}}, "Si-rich": {"lowest of these sites": {"r²SCAN": "Ni site", "PBEsol": "Ni site", "RPBE": "Ni site", "optB86b-vdW": "Ni site"}, "each route's highest saddle over the guest on its lowest site, eV": {"as an interstitial": {"r²SCAN": 5.16, "PBEsol": 5.39, "RPBE": 4.37, "optB86b-vdW": 4.81}, "by Ni vacancies": {"PBEsol": 3.72, "RPBE": 3.65, "optB86b-vdW": 3.62}}, "lowest of these routes": {"r²SCAN": "by Ni vacancies", "PBEsol": "by Ni vacancies", "RPBE": "by Ni vacancies", "optB86b-vdW": "by Ni vacancies"}}}, "notes_on_the_results": {"doubts": ["The route by Ni vacancies has doubts, which its own record lists."]}, "run_times": ["r²SCAN relaxation of the perfect supercell, in our DFT code (192 atoms): 103 s on 16 vCPUs (AMD EPYC).", "r²SCAN single points at the full cutoff, on the fine mesh with a search for lower electronic states, and on the coarse mesh, in our DFT code, 5 runs (192 to 193 atoms): 52 to 103 s each on one H100.", "single points in PBEsol, RPBE, optB86b-vdW, in our DFT code, 4 runs (192 to 193 atoms): 13 to 58 s each on one H100.", "relaxations of a reference crystal or molecule in each functional, in our DFT code, 8 runs (1 to 8 atoms): 6 to 24 s each on 8 vCPUs (AMD EPYC).", "a search for single sites' forms with the learned potential PET-MAD-S 1.6, which only proposes structures, 2 runs (192 atoms): 154 to 181 s each on 8 vCPUs (AMD EPYC).", "r²SCAN relaxations of one site, in our DFT code, 2 runs (192 atoms): 398 to 504 s each on 8 vCPUs (AMD EPYC 9755).", "a search for forms and paths with the learned potential PET-MAD-S 1.6, which only proposes structures, 2 runs (193 atoms): 3,454 to 5,822 s each on 16 vCPUs (AMD EPYC).", "a stretch of the search for the lowest path, which is many r²SCAN relaxations and elastic bands, in our DFT code, 2 runs (193 atoms): 372 to 960 s each on one H100.", "a search for forms and paths with the learned potential PET-OMat-S 1.0, which only proposes structures (193 atoms): 2,277 s on 8 vCPUs (Intel Xeon)."]}